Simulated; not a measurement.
{"formula": "C15H11NO", "space_group": "P-1", "property": "effective masses", "method": {"name": "r²SCAN+rVV10 without spin–orbit coupling or phonons, as the bare bands' conductivity masses, averaged over each edge's carriers at 300 K", "program": "The DFT code and BoltzTraP2 26.3.1"}, "notes": ["A carrier's mass is the harmonic mean over directions.", "The distance to the next band is the least at one k-point, among the states within 0.1 eV of the edge.", "Values are capped at 50 mₑ. A heavier mass is only rough, and the interpolation's noise can make it far too light.", "Coordinates of k are in the reciprocal axes of the conventional cell.", "The remaining notes are on the crystal's structure and ground state.", "In a crystal of molecules, the gap in r²SCAN+rVV10 was typically 35 to 45% narrower than by G₀W₀ in our tests."], "values": {"electron_mass_mₑ": 5.0, "electron_masses_by_direction_mₑ": {"at 24° from the normal to the bc plane": 2.9, "at 6° from [1−10]": 4.1, "normal to the ab plane": "over 50"}, "electron_density_of_states_mass_mₑ": 4.7, "effective_density_of_conduction_states_at_300_K_per_cm3": 2.5e+20, "conduction_bottom_at": "zone-boundary point k = (0.5, 0, −0.5)", "distance_to_the_next_conduction_band_eV": 0.02, "hole_mass_mₑ": 5.7, "hole_masses_by_direction_mₑ": {"at 6° from a": 2.5, "at 12° from b": 10, "at 10° from the normal to the ab plane": 27}, "hole_density_of_states_mass_mₑ": 5.2, "effective_density_of_valence_states_at_300_K_per_cm3": 3e+20, "valence_top_at": "zone-boundary point k = (0, 0, 0.5)", "distance_to_the_next_valence_band_eV": 0.01}, "structure": {"cell": {"a": 3.728, "b": 11.786, "c": 12.173, "alpha": 106.4, "beta": 94.36, "gamma": 92.33}, "sites": [["C", "2i", 0.0279, 0.175, 0.2979], ["C", "2i", 0.029, 0.7063, 0.6883], ["C", "2i", 0.0524, 0.9079, 0.8089], ["C", "2i", 0.17, 0.6691, 0.7811], ["C", "2i", 0.1935, 0.8714, 0.9014], ["C", "2i", 0.2323, 0.3912, 0.8668], ["C", "2i", 0.2324, 0.5439, 0.7676], ["C", "2i", 0.2539, 0.7531, 0.888], ["C", "2i", 0.3529, 0.4694, 0.672], ["C", "2i", 0.3684, 0.3116, 0.7667], ["C", "2i", 0.3804, 0.8431, 0.4251], ["C", "2i", 0.4242, 0.351, 0.6693], ["C", "2i", 0.4379, 0.1959, 0.7668], ["C", "2i", 0.4463, 0.7292, 0.4264], ["C", "2i", 0.4391, 0.8813, 0.3284], ["H", "2i", 0.0444, 0.3586, 0.3943], ["H", "2i", 0.0028, 1.0003, 0.82], ["H", "2i", 0.0605, 0.5571, 0.9298], ["H", "2i", 0.1414, 0.1483, 0.3707], ["H", "2i", 0.258, 0.9355, 0.9849], ["H", "2i", 0.2784, 0.9036, 0.4993], ["H", "2i", 0.3735, 0.7258, 0.9596], ["H", "2i", 0.3916, 0.1695, 0.8432], ["H", "2i", 0.4101, 0.5025, 0.6003], ["H", "2i", 0.3978, 0.7003, 0.5013], ["H", "2i", 0.387, 0.971, 0.3283], ["O", "2i", 0.1675, 0.3622, 0.9542], ["N", "2i", 0.1727, 0.503, 0.86]], "relaxed_in": "r²SCAN+rVV10", "starting_structure": "a measured one from the Crystallography Open Database"}, "ground_state": {"method": "r²SCAN+rVV10", "program": "dft", "energy_above_hull_meV_per_atom": 154, "magnetic_order": "none"}, "notes_on_the_results": {"notes": ["Electrons, whose edge lies at the zone-boundary point k = (0.5, 0, −0.5): 2.93 mₑ at 24° from the normal to the bc plane, 4.14 at 6° from [1−10] and 69 normal to the ab plane, with a harmonic mean of 5.02. Their density-of-states mass, with all bands and valleys, is 4.67 mₑ. At the edge's own wavevector, the next band lies 0.05 eV higher. Among the states within 0.1 eV of the edge, that vertical distance falls to about 0.02 eV.", "The remaining notes are on the crystal's structure and ground state.", "Its volume ends 7% smaller than in the measured structure from which it began. The calculation leaves out thermal and zero-point expansion."], "on_the_method": {"known_error": "We have no test on crystals of molecules or on bands as narrow as its electrons' and holes', whose masses depend strongly on the functional, and whose real carriers often hop as small polarons."}}, "run_times": {"this_property": ["r²SCAN+rVV10 single point with band energies, 5 runs (56 atoms, 20 k-points): from 15 s (bands at 55 k-points) to 70 s (bands at 320 k-points) on 16 vCPUs (Intel Xeon), summing to 3.3 min.", "BoltzTraP2, band interpolation and Boltzmann transport (56 atoms, 6 bands, 356 irreducible k-points): 4 s on 4 vCPUs (AMD EPYC).", "Together these used 53 vCPU-minutes."]}}